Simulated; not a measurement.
{"subject": "Diffusion of one Ag adatom at a close-packed step of Pd(100)", "series": ["Adatoms at a close-packed step of Pd(100), in which the adatom changes", "Ag adatoms at a close-packed step of metals' fcc (100) faces, in which the substrate's metal changes"], "substrate": "The cell has Pd₈₀ and one adatom, in 10.96 × 12.56 Å at 84°, and is 23.5 Å high. It was cut from the fcc crystal (a = 3.875 Å in PBEsol), with close-packed rows along x, and its lowest 40 atoms are held. The slab is the vicinal (9 1 1) face, whose straight steps have no kinks and lie only four or five rows apart. The clean slab was relaxed in each semilocal method, also from one random shake, which found nothing lower by over 0.02 eV. No other reconstruction was tried, whatever the real face does.", "method": {"PBEsol": "Plane-wave PAW in the DFT code, with a cutoff of 420 eV (the middle of a smooth one), 3 × 3 k-points centred on Γ, Gaussian smearing of 0.15 eV extrapolated to zero, and a dipole correction. Sites and saddles were run without spin, unless a test of each found a lower magnetic state. Each site and saddle is converged to 0.03 eV/Å on DFT's own forces, and each saddle's DFT curvature along its path is negative or nearly zero, unless a doubt says otherwise. Forces had an SCF tolerance of 1e-6 eV an atom, which is looser than the default. Each energy had the default, and the program's search for lower electronic states. In a magnetic slab that search keeps the order of the slab's moments.", "r²SCAN+rVV10": "Converged in the same way at its own lattice constant (+0.4%), with a cutoff of 450 eV. Its points began at PBEsol's, and it had no search of its own for other sites or paths.", "RPBE": "Converged in the same way at its own lattice constant (+2.7%), with a cutoff of 420 eV. Its points began at PBEsol's, and it had no search of its own for other sites or paths.", "search": "The learned potential PET-MAD-S v1.6.0, corrected to this case's 26 PBEsol points, proposed the structures. From 20 unlike places it found 4 sites and traced 6 paths between sites, and 1 exchange with one surface atom, of which DFT followed the lowest if it came within about 0.6 eV of the hops. Every energy here is DFT's, but which sites a saddle joins, and the stability of each point in other directions, rest on that corrected potential.", "left_out": "The energies have no zero-point or thermal part, and no spin–orbit coupling. The cell is neutral, and the surface has no defects but those named."}, "known_errors": ["Against 5 measured barriers along steps, r²SCAN+rVV10's median error is 35% (0.27 eV), and against 10 measured Ehrlich–Schwoebel barriers it is 0.15 eV (120% of their mean size), with 0.68 eV the worst. PBEsol's are 39% and 136%, and RPBE's 30% and 98%. Always guessing the median measured value would err by 18% and 0.05 eV (44%), so both miss our marks. It was noticed afterwards that one measured descent probably counts from a trap at the step's brink. Counted so, r²SCAN+rVV10's median error falls to 0.10 eV (85%), which still misses. Real steps have kinks, at which descent can be easier. On flat faces, mostly of metals, r²SCAN+rVV10's barriers have a median error of 26% against 87 measurements, which misses our mark of 20%.", "Against 26 measured adsorption energies of metal atoms, nearly all on metals, r²SCAN+rVV10's median error is 26% (0.53 eV; always guessing the measured median gives 15%), and it binds too strongly in 21. That misses our mark of 10%.", "A harder search from other starts, begun on another potential, was made for 7 random cases of this sort (1 slower one had not ended, and may do worse). It changed none of 27 barriers by over 0.03 eV, and 1 more had a value in only one of the searches. Rearranged structures are only met by chance, and it met one over 0.1 eV below the usual search's lowest in none of those cases.", "In 4 random cases at steps, one more layer with a finer k-mesh and more vacuum changed barriers by a mean of 0.02 eV (4% of their mean size) and at most 0.05 eV, and adsorption energies by a mean of 0.01 eV (1% or less of their mean size) and at most 0.01 eV. It changed one case's Ehrlich–Schwoebel barriers by more, from +0.09 to -0.06 eV by a hop, and from -0.07 to -0.16 by exchange. Wider terraces weren't tried. "], "meanings": "An adsorption energy is from the clean slab and the free atom, and is negative where the atom binds. The terrace's hop runs along the step, between the first and second rows behind the edge's own. A barrier for descending counts from the lowest site at the brink, or from the terrace's if the brink has none. An Ehrlich–Schwoebel barrier is the descent's saddle less that of the terrace's hop. In an exchange the adatom takes the place of an atom of the edge, and pushes it out to the step's foot. Exchange on the terrace and along the foot isn't covered, though on some (100) faces it is the terrace's easier move.", "doubts": ["Some of these results are doubtful; see the notes after them."], "energies_eV": {"barrier for hopping on the terrace": {"PBEsol": 0.562, "r²SCAN+rVV10": 0.535, "RPBE": 0.405}, "barrier for hopping along the step's foot": {"PBEsol": 0.351, "r²SCAN+rVV10": 0.345, "RPBE": 0.262}, "barrier for descending by a hop": {"PBEsol": 0.764, "r²SCAN+rVV10": 0.814, "RPBE": 0.571}, "Ehrlich–Schwoebel barrier, by a hop": {"PBEsol": 0.24, "r²SCAN+rVV10": 0.338, "RPBE": 0.189}, "barrier for descending by exchange": {"PBEsol": 1.08, "r²SCAN+rVV10": 1.016, "RPBE": 0.927}, "Ehrlich–Schwoebel barrier, by exchange": {"PBEsol": 0.556, "r²SCAN+rVV10": 0.54, "RPBE": 0.545}, "energy at the step's foot, from the terrace": {"PBEsol": -0.327, "r²SCAN+rVV10": -0.341, "RPBE": -0.216}, "adsorption energy at the step's foot": {"PBEsol": -3.365, "r²SCAN+rVV10": -3.464, "RPBE": -2.343}}, "agreement_between_methods": ["The barrier for hopping along the step's foot spans 0.089 eV among these 3 methods, or 28% of their mean size.", "The adsorption energy at the step's foot spans 1.121 eV among these 3 methods, or 37% of their mean size.", "Of descent by a hop and descent by exchange, descent by a hop is lower in PBEsol, r²SCAN+rVV10 and RPBE.", "They agree on the sign of each energy that more than one of them gives."], "rates_per_second": {"about": "At 25, 100, 250 and 400 °C, for crossing one copy of that saddle from the site that its barrier counts from, by transition-state theory with no tunnelling or recrossing. Every method takes PBEsol's prefactors, which treat the adatom alone, on a held slab, as a quantum harmonic oscillator. The prefactors haven't been checked against measurements, and an error of 0.1 eV in a barrier changes a rate 49-fold at 25 °C and 5.6-fold at 400 °C.", "hopping on the terrace": {"prefactor": "2.6e12, 2.6e12, 2.6e12, 2.6e12 (from vibrations of 2.6, 2.7 and 3.9 THz at the site, and 2.5 and 4.2 THz across the saddle)", "PBEsol": "8.3e2, 6.7e4, 1.0e7, 1.6e8", "r²SCAN+rVV10": "2.4e3, 1.6e5, 1.8e7, 2.6e8", "RPBE": "3.7e5, 8.9e6, 3.3e8, 2.4e9", "fastest_over_slowest": "4.5e2, 1.3e2, 33, 15"}, "hopping along the step's foot": {"prefactor": "2.8e12, 2.8e12, 2.8e12, 2.8e12 (from vibrations of 2.4, 3.0 and 3.8 THz at the site, and 2.4 and 4.2 THz across the saddle)", "PBEsol": "3.2e6, 5.0e7, 1.2e9, 6.5e9", "r²SCAN+rVV10": "4.1e6, 6.1e7, 1.3e9, 7.2e9", "RPBE": "1.0e8, 8.0e8, 8.3e9, 3.0e10", "fastest_over_slowest": "32, 16, 7.2, 4.6"}, "descending by a hop": {"prefactor": "2.7e12, 2.7e12, 2.7e12, 2.7e12 (from vibrations of 2.6, 2.6 and 3.9 THz at the site, and 2.4 and 4.1 THz across the saddle)", "PBEsol": "3.3e-1, 1.3e2, 1.2e5, 5.1e6", "r²SCAN+rVV10": "4.7e-2, 2.7e1, 3.9e4, 2.2e6", "RPBE": "6.0e2, 5.2e4, 8.5e6, 1.4e8", "fastest_over_slowest": "1.3e4, 1.9e3, 2.2e2, 66"}, "descending by exchange": {"prefactor": "2.6e12, 2.6e12, 2.6e12, 2.6e12 (assumed to be that for hopping on the terrace, so these rates may be tenfold off or more)", "PBEsol": "1.5e-6, 6.8e-3, 1.0e2, 2.1e4", "r²SCAN+rVV10": "1.8e-5, 5.0e-2, 4.3e2, 6.5e4", "RPBE": "5.6e-4, 7.9e-1, 3.1e3, 3.0e5", "fastest_over_slowest": "3.9e2, 1.2e2, 30, 14"}}, "sites_and_saddles_in_PBEsol": {"terrace site": {"nearest_neighbours_A": "1 Pd at 2.69, 3 Pd at 2.70", "distance_beyond_the_edge's_row_A": -4.03, "height_over_the_edge's_row_A": 1.91, "most_displaced_atom_of_the_slab": "Pd, by 0.05 Å", "adatom's_Bader_charge_e": 0.13, "adatom's_Hirshfeld_moment_muB": 0.0, "change_in_the_work_function_eV": -0.24, "atoms_around_the_adatom_A": "Ag 0.00 0.00 0.00; Pd -1.40 -1.11 -2.01; Pd 1.41 -1.11 -2.01; Pd 1.40 1.65 -1.61; Pd -1.40 1.65 -1.61; Pd 0.00 0.55 -3.67"}, "saddle on the terrace": {"energy_over_the_terrace_site_eV": 0.562, "nearest_neighbours_A": "2 Pd at 2.60", "distance_beyond_the_edge's_row_A": -4.02, "height_over_the_edge's_row_A": 2.2, "most_displaced_atom_of_the_slab": "Pd, by 0.08 Å", "adatom's_Bader_charge_e": 0.16, "adatom's_Hirshfeld_moment_muB": 0.0, "change_in_the_work_function_eV": -0.33, "adatom's_rough_share_of_the_motion_along_the_path": 0.97, "atoms_around_the_adatom_A": "Ag 0.00 0.00 0.00; Pd 0.00 1.72 -1.95; Pd 0.00 -1.10 -2.35; Pd 2.73 1.64 -1.89; Pd -2.73 1.65 -1.89; Pd -2.73 -1.04 -2.28; Pd 2.73 -1.05 -2.28"}, "site at the brink": {"energy_over_the_terrace_site_eV": 0.038, "nearest_neighbours_A": "1 Pd at 2.69, 1 Pd at 2.70, 2 Pd at 2.71", "distance_beyond_the_edge's_row_A": -1.32, "height_over_the_edge's_row_A": 1.88, "most_displaced_atom_of_the_slab": "Pd, by 0.05 Å", "adatom's_Bader_charge_e": 0.12, "adatom's_Hirshfeld_moment_muB": 0.0, "change_in_the_work_function_eV": -0.25, "atoms_around_the_adatom_A": "Ag 0.00 0.00 0.00; Pd 1.40 -1.10 -2.02; Pd -1.41 -1.10 -2.02; Pd -1.40 1.63 -1.65; Pd 1.40 1.63 -1.65; Pd 0.00 0.59 -3.68"}, "saddle of the descent by a hop": {"energy_over_the_terrace_site_eV": 0.802, "nearest_neighbours_A": "2 Pd at 2.60", "distance_beyond_the_edge's_row_A": 0.75, "height_over_the_edge's_row_A": 2.04, "most_displaced_atom_of_the_slab": "Pd, by 0.05 Å", "adatom's_Bader_charge_e": 0.13, "adatom's_Hirshfeld_moment_muB": 0.0, "change_in_the_work_function_eV": -0.34, "adatom's_rough_share_of_the_motion_along_the_path": 0.99, "atoms_around_the_adatom_A": "Ag 0.00 0.00 0.00; Pd 1.41 -0.42 -2.14; Pd -1.42 -0.42 -2.14; Pd 0.00 1.36 -3.60; Pd 1.37 -3.08 -2.49; Pd -1.37 -3.08 -2.49"}, "saddle of the descent by exchange": {"energy_over_the_terrace_site_eV": 1.118, "nearest_neighbours_A": "1 Pd at 2.56, 1 Pd at 2.60, 1 Pd at 2.62, 1 Pd at 2.92, 1 Pd at 3.05", "distance_beyond_the_edge's_row_A": -0.8, "height_over_the_edge's_row_A": 1.21, "most_displaced_atom_of_the_slab": "Pd, by 1.47 Å, with its neighbours 1 Pd at 2.51, 1 Pd at 2.59, 1 Ag at 2.60, 1 Pd at 2.84 Å", "adatom's_Bader_charge_e": 0.1, "adatom's_Hirshfeld_moment_muB": 0.0, "change_in_the_work_function_eV": -0.12, "adatom's_rough_share_of_the_motion_along_the_path": 0.47, "atoms_around_the_adatom_A": "Ag 0.00 0.00 0.00; Pd -0.84 -1.90 -1.49; Pd -0.92 2.36 -0.60; Pd 2.13 1.09 -1.06; Pd 1.96 -1.66 -1.38; Pd 0.59 0.00 -2.99; Pd -2.06 -0.02 -3.04; Pd -3.39 1.04 -1.05; Pd 0.67 2.72 -2.61; Pd -3.52 -1.68 -1.44"}, "site at the step's foot": {"energy_over_the_terrace_site_eV": -0.327, "nearest_neighbours_A": "2 Pd at 2.70, 2 Pd at 2.76, 1 Pd at 2.78", "distance_beyond_the_edge's_row_A": 2.79, "height_over_the_edge's_row_A": 0.1, "most_displaced_atom_of_the_slab": "Pd, by 0.07 Å", "adatom's_Bader_charge_e": 0.14, "adatom's_Hirshfeld_moment_muB": 0.0, "change_in_the_work_function_eV": -0.12, "atoms_around_the_adatom_A": "Ag 0.00 0.00 0.00; Pd -1.41 -0.99 -2.08; Pd 1.41 -0.99 -2.08; Pd 1.39 1.71 -1.65; Pd -1.39 1.71 -1.66; Pd 0.00 -2.73 -0.51; Pd 0.00 0.61 -3.77; Pd -2.74 -2.74 -0.52; Pd 2.74 -2.74 -0.52"}, "saddle along the step's foot": {"energy_over_the_terrace_site_eV": 0.025, "nearest_neighbours_A": "1 Pd at 2.58, 1 Pd at 2.78, 1 Pd at 2.84, 1 Pd at 2.85", "distance_beyond_the_edge's_row_A": 2.51, "height_over_the_edge's_row_A": 0.43, "most_displaced_atom_of_the_slab": "Pd, by 0.18 Å", "adatom's_Bader_charge_e": 0.15, "adatom's_Hirshfeld_moment_muB": 0.0, "change_in_the_work_function_eV": -0.15, "adatom's_rough_share_of_the_motion_along_the_path": 0.95, "atoms_around_the_adatom_A": "Ag 0.00 0.00 0.00; Pd -0.01 -0.69 -2.48; Pd -0.01 2.01 -1.92; Pd 1.35 -2.37 -0.79; Pd -1.37 -2.37 -0.79; Pd 2.73 -0.62 -2.30; Pd -2.75 -0.62 -2.30; Pd 2.72 2.04 -1.94; Pd -2.74 2.03 -1.94"}}, "clean_surface": {"work_function_eV": {"PBEsol": 5.15, "r²SCAN+rVV10": 5.07, "RPBE": 4.82}, "largest_Hirshfeld_moment_of_an_atom_muB": {"PBEsol": 0.0, "r²SCAN+rVV10": 0.48, "RPBE": 0.33}}, "free_atom": {"moment_muB": {"PBEsol": 1.0, "r²SCAN+rVV10": 1.0, "RPBE": 1.0}}, "notes_on_the_results": {"doubts": ["The clean slab is magnetic in r²SCAN+rVV10 (up to 0.48 μB on an atom) and RPBE (up to 0.33 μB on an atom), but not in PBEsol. That magnetism may be an error of the functional, which its values then carry."]}, "run_times": ["r²SCAN+rVV10 relaxation of a bulk metal in the DFT code (1 atoms): 9 s on 8 vCPUs (AMD EPYC).", "r²SCAN+rVV10 relaxation of a clean slab (80 atoms): 90 s on one H100.", "PBEsol relaxation of a bulk metal in the DFT code (1 atoms): 7 s on 8 vCPUs (AMD EPYC).", "PBEsol relaxation of a clean slab, 2 runs (80 atoms): 15 to 28 s each on one H100.", "search for sites and paths on the learned potential PET-MAD-S v1.6.0 (81 atoms): 237 s on 8 vCPUs (AMD EPYC).", "PBEsol single points that steer the search in the DFT code, 4 runs (81 atoms): 13 to 19 s each on one H100.", "search for sites and paths on the learned potential PET-MAD-S v1.6.0, corrected to the DFT points so far, 2 runs (81 atoms): 421 to 546 s each on 8 vCPUs (AMD EPYC, Intel Xeon).", "PBEsol points that settle a minimum, and its search for lower states, in the DFT code, 3 runs (81 atoms): 30 to 45 s each on one H100.", "PBEsol points that settle a saddle, and its search for lower states, in the DFT code, 4 runs (81 atoms): 34 to 43 s each on one H100.", "PBEsol single point of a clean slab, with the search for lower states, in the DFT code (80 atoms): 31 s on one H100.", "PBEsol states of a free atom in the DFT code (1 atoms): 9 s on 8 vCPUs (AMD EPYC).", "PBEsol single points for the adatom's vibrations in the DFT code, 6 runs (81 atoms): 20 to 28 s each on one H100.", "r²SCAN+rVV10 single point of a clean slab, with the search for lower states, in the DFT code (80 atoms): 29 s on one H100.", "r²SCAN+rVV10 states of a free atom in the DFT code (1 atoms): 28 s on 8 vCPUs (AMD EPYC).", "r²SCAN+rVV10 points that settle a minimum, and its search for lower states, in the DFT code, 3 runs (81 atoms): 35 to 39 s each on one H100.", "r²SCAN+rVV10 points that settle a saddle, and its search for lower states, in the DFT code, 4 runs (81 atoms): 39 to 53 s each on one H100.", "RPBE relaxation of a bulk metal in the DFT code (1 atoms): 12 s on 8 vCPUs (AMD EPYC).", "RPBE relaxation of a clean slab, 2 runs (80 atoms): 16 to 27 s each on one H100.", "RPBE single point of a clean slab, with the search for lower states, in the DFT code (80 atoms): 23 s on one H100.", "RPBE states of a free atom in the DFT code (1 atoms): 10 s on 8 vCPUs (AMD EPYC).", "RPBE points that settle a minimum, and its search for lower states, in the DFT code, 3 runs (81 atoms): 32 to 56 s each on one H100.", "RPBE points that settle a saddle, and its search for lower states, in the DFT code, 4 runs (81 atoms): 36 to 77 s each on one H100."]}